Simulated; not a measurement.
{"material": "rock-salt MgO with 4 Be for Mg in 16 formula units, with its cations in a quasi-random order, as a (001) film at −1% biaxial strain", "wanted": "its permittivity, soft modes and gap, as a capacitor's dielectric", "series": ["rock-salt MgO with n times 1 Be for Mg, with its cations in a quasi-random order, as a (001) film at −1% biaxial strain: the share changes", "rock-salt MgO with 4 Be for Mg in 16 formula units, with its cations in a quasi-random order, as a (001) film under biaxial strain: the strain changes", "rock-salt MgO with 4 Be for Mg in 16 formula units, with its cations in a quasi-random order, as a (hkl) film at −1% biaxial strain: the film's plane changes"], "method": "Plane-wave PAW DFT in VASP 6.6.1 (a patched build, r10), at 0 K and without spin, in a neutral periodic cell, Mg₁₂Be₄O₁₆. It has a cutoff of 600 eV, mostly the GW potentials, a correction for Pulay stress, and 16 k-points, moved a quarter of a step off Γ. Its cations' order is the one in that cell whose pair correlations are nearest to a random alloy's. The learned potential PET-MAD searched for distortions from 33 shaken starts, and PBEsol relaxed its lowest 3 minima and went on from the lowest. As each Be can leave its site in many ways, the stress-free cell at first had three searches, of which a later one replaced the first only if PBEsol put it 3 meV per formula unit lower. As the cell repeats, its added Be atoms form endless rows of sites under 4 Å apart. Each functional relaxed the atoms and the lattice itself, and went on downhill wherever a vibration at Γ was unstable, alone or with a strain, whose stiffness was taken from the learned potential. So only distortions with this cell's period were tried. PBEsol then relaxed the cell again from the lowest minimum of at least eight more searches, each four times as long as the first and from another seed. None ended in another form of this phase that was clearly lower. Lower forms may remain. The film is a bulk cell with no surfaces, which can stretch and shear out of its plane. Its strain is counted from the stress-free cell's lattice in the same functional, with the shear that its dopants' order gives it, and is positive in tension. Force constants are by central differences: along all 93 directions in PBEsol, and along the soft and polar ones (15 in r²SCAN+rVV10 and 9 in the LDA) in the others, with PBEsol's between the rest. Optical permittivities and Born charges are by perturbation theory, which VASP doesn't have for meta-GGAs. So each permittivity that is labelled r²SCAN+rVV10 has that functional's structure and forces, but PBEsol's optical part and Born charges on that structure. For fields of 1 MV/cm, the atoms are relaxed at fixed strain under the field's forces on their zero-field Born charges, with the symmetry that the field leaves. Gaps are on a finer mesh through Γ. A hybrid's is for the r²SCAN+rVV10 structure, as PBEsol's gap there plus the hybrid's change from it on a coarse mesh. The dielectric-dependent hybrid is PBE0 with its share of exact exchange set to 1 over PBEsol's mean optical permittivity there.", "definitions": "Permittivities are relative and at fixed strain, for one domain with classical ions at 0 K, and have no part from moving walls, hopping defects or carriers. a, b and c are the conventional axes of the ideal rock-salt structure, as this cell deforms them. Where it shears them, values along a, b and c are along the three perpendicular directions that lie nearest to them. A mean is a third of the trace. A numerical range is for every force constant being 0.1 eV/Å² stiffer or softer, and a permittivity is given as over a value where a direction that carries a dipole is too flat to resolve. The permittivity between two fields is the change in electric displacement over the change in field, each applied to the relaxed cell. An axis's soft mode is the lowest transverse vibration that gives at least a tenth of the ions' permittivity along it, or else the one that gives most. Where several give about a tenth, a slight change in the forces can change which that is. Even with no strain, a film's plane can split equal vibrations, and so their share. A negative frequency is an imaginary one. A polar distortion is one that allows a polarisation which the ions on their ideal sites wouldn't, and may be only a dopant's off-centring. Shifts are from the nearest ideal sites, less the anions' mean shift. Their polarisation has no part from the electrons, and includes that of the atoms that move around a dopant or vacancy, which isn't ferroelectricity. Space groups hold within 0.012 Å, and coordinations are Hoppe's effective ones. A cell's framework is the bonds of the cations on Mg's sites, up to 1.3 times each one's mean length. The cell counts as its phase while it keeps most of the ideal framework's bonds, gains few others, and keeps roughly its shape, so it may be tilted, distorted, or rebuilt around a dopant.", "known_errors": ["Against measurements, where the first method is judged by marks that were set beforehand. In these checks alone, a cell with any polar distortion counts as having a 1/ε of 0, since none of the measured crystals is ferroelectric.", "1/ε of rock-salt oxides at room temperature, in r²SCAN+rVV10, PBEsol and the LDA: 4 values are off by a mean 20%, 32% and 29%, or with signs −18%, −32% and −27% (mark 20%). That passes.", "1/ε between undoped oxides or their axes, in r²SCAN+rVV10, PBEsol and the LDA: 20 changes are off by 23%, 24% and 26% of their mean size (mark 50%); the sign is right in 20, 20 and 20 of 20 (mark 80%). That passes. Scored again afterwards, with each polar cell's own permittivity: 20 changes are off by 24%, 26% and 26% of their mean size; the sign is right in 20, 19 and 20 of 20.", "1/ε with doping or alloying, in rutile, perovskites and MgO, where Al in rutile has only a sign, in r²SCAN+rVV10, PBEsol and the LDA: 7 changes are off by 132%, 122% and 136% of their mean size (mark 50%); the sign is right in 8, 5 and 7 of 10 (mark 80%). That misses. Scored again afterwards, with each polar cell's own permittivity: 7 changes are off by 62%, 72% and 63% of their mean size; the sign is right in 8, 6 and 7 of 10.", "Anatase's soft mode under strain, with no measurement on strained rutile, in r²SCAN+rVV10, PBEsol and the LDA: 3 changes are off by 113%, 121% and 62% of their mean size (mark 50%); the sign is right in 3, 3 and 3 of 3 (mark 100%). That misses.", "The permittivity in a field has no check against measurements for such oxides.", "Undoped oxides' soft modes at room temperature, in r²SCAN+rVV10, PBEsol and the LDA: 11 values are off by a mean 17%, 27% and 15%, or with signs −14%, −27% and −9% (mark 15%). That misses.", "Lattice constants from rutile to RuO₂, IrO₂ and SnO₂, in r²SCAN+rVV10, PBEsol and the LDA: 6 changes are off by 10%, 17% and 16% of their mean size (mark 20%); the sign is right in 6, 6 and 6 of 6 (mark 100%). That passes.", "Undoped oxides' lattice constants at room temperature, in r²SCAN+rVV10, PBEsol and the LDA: 12 values are off by a mean 0.2%, 0.3% and 1.2%, or with signs −0.2%, −0.3% and −1.2% (mark 0.5%). That passes.", "Undoped oxides' optical permittivity, which for the first method is PBEsol's on its structure, in r²SCAN+rVV10, PBEsol and the LDA: 7 values are off by a mean 15%, 16% and 15%, or with signs 15%, 16% and 15% (mark 10%). That misses.", "Undoped oxides' gaps, mostly optical ones, in HSE06, the dielectric-dependent hybrid, r²SCAN+rVV10, PBEsol and the LDA: 18 values are off by a mean 8%, 6%, 29%, 42% and 40%, or with signs −2.6%, 3.0%, −29%, −42% and −40% (mark 10%); 11 changes are off by 38%, 20%, 38%, 48% and 43% of their mean size (mark 50%); the sign is right in 10, 11, 10, 9 and 10 of 11 (mark 80%). That passes.", "Measured films of about Mg₁₃Be₃O₁₆ have a permittivity of 18 (Lee and others), nearly twice MgO's, which this method misses: r²SCAN+rVV10 gives about 9.6, against MgO's 9.5.", "A finer k-mesh moved a soft mode's force constant by up to 0.1 eV/Å² in rutile, anatase and SrTiO₃, which is about 3% of a permittivity of 100, and 30% of one of 1,000. Equivalent axes can differ by as much. Four cases were repeated whole on finer meshes, which moved their gaps by under 1%.", "In the first 63 repeats in Quantum ESPRESSO, with other potentials, PBEsol's 1/ε differed by a median 3%. Soft crystals differed more: KTaO₃'s permittivity was about 330 here and 2,500 there, and BaO's 109 and 75.", "A doped cell is one arrangement, and not an average over them. So the arrangement, and the cell's shape, can decide the sign of a change, and of a trend with the share.", "The learned potential slightly favours polar forms. Of the first 135 cells that were searched again from another seed, two ended lower, by 1 and 4 meV per formula unit. "], "static_permittivity_normal_to_the_film": {"r²SCAN+rVV10": 10.8, "PBEsol": 11.5, "LDA": 10.8}, "static_permittivity_along_a_b_c": {"r²SCAN+rVV10": [9.26, 8.77, 10.8], "PBEsol": [9.96, 9.34, 11.5], "LDA": [9.81, 9.07, 10.8]}, "mean_static_permittivity": {"r²SCAN+rVV10": 9.61, "PBEsol": 10.3, "LDA": 9.9}, "principal_static_permittivities": {"r²SCAN+rVV10": [8.21, 9.07, 11.6], "PBEsol": [8.66, 9.63, 12.5], "LDA": [8.33, 9.2, 12.2]}, "optical_permittivity_along_a_b_c": {"PBEsol on the r²SCAN+rVV10 structure": [3.17, 3.16, 3.18], "PBEsol": [3.19, 3.18, 3.2], "LDA": [3.14, 3.13, 3.15]}, "normal to the film": {"static_permittivity's_numerical_range": {"r²SCAN+rVV10": [10.7, 10.9], "PBEsol": [11.4, 11.6], "LDA": [10.7, 10.9]}, "permittivity_between_fields_of_±1_MV_per_cm": {"r²SCAN+rVV10": 10.8, "PBEsol": 11.5, "LDA": 10.8}, "polarisation_gained_in_each_field_uC_per_cm2": {"r²SCAN+rVV10": [0.86, 0.86], "PBEsol": [0.93, 0.93], "LDA": [0.87, 0.87]}, "energy_stored_in_each_field_J_per_cm3": {"r²SCAN+rVV10": [0.43, 0.44], "PBEsol": [0.47, 0.46], "LDA": [0.43, 0.43]}}, "soft_mode_along_a_b_c_per_cm": {"r²SCAN+rVV10": [407, 400, 408], "PBEsol": [388, 381, 390], "LDA": [395, 395, 404]}, "its_share_of_the_ions'_permittivity": {"r²SCAN+rVV10": [0.11, 0.1, 0.09], "PBEsol": [0.1, 0.1, 0.07], "LDA": [0.08, 0.12, 0.11]}, "the_cell's_lowest_and_highest_optical_vibration_per_cm": {"PBEsol": [170, 959]}, "gap_eV": {"r²SCAN+rVV10": 5.59, "PBEsol": 4.57, "LDA": 4.93, "HSE06": 6.57, "dielectric-dependent hybrid": 8.0}, "dielectric-dependent_hybrid's_share_of_exact_exchange": 0.316, "space_group": {"r²SCAN+rVV10": "P1, whose arrangement is itself polar", "PBEsol": "P1, whose arrangement is itself polar", "LDA": "P1, whose arrangement is itself polar"}, "a_b_c_A": {"r²SCAN+rVV10": [4.109, 4.101, 4.208], "PBEsol": [4.127, 4.121, 4.228], "LDA": [4.074, 4.072, 4.172]}, "angles_deg": {"r²SCAN+rVV10": [91.5, 91.3, 88.5], "PBEsol": [91.4, 91.3, 88.6], "LDA": [91.3, 91.1, 88.7]}, "volume_per_formula_unit_A3": {"r²SCAN+rVV10": 17.71, "PBEsol": 17.96, "LDA": 17.29}, "mean_polar_shift_of_Mg_along_a_b_c_A": {"r²SCAN+rVV10": [-0.045, -0.04, 0.079], "PBEsol": [-0.046, -0.04, 0.079], "LDA": [-0.042, -0.037, 0.073]}, "polarisation_of_the_ions'_shifts_by_formal_charges_uC_per_cm2": {"r²SCAN+rVV10": 51.1, "PBEsol": 49.7, "LDA": 48.5}, "as_a_film": {"normal_along_a_b_c": [0.01, 0.01, 1.0], "mean_stress_in_the_plane_GPa": {"r²SCAN+rVV10": -2.9, "PBEsol": -2.6, "LDA": -2.9}, "energy_over_the_stress-free_cell_meV_per_formula_unit": {"r²SCAN+rVV10": 3.2, "PBEsol": 2.9, "LDA": 3.1}}, "what_explains_them_in_r²SCAN+rVV10": {"by_element": {"Be": {"mean_bond_A": 1.592, "shortest_bond_A": 1.544, "coordination": 2.9, "largest_shift_A": 0.93, "mean_PBEsol_born_charge_along_a_b_c_e": [1.89, 1.88, 1.82]}, "Mg": {"mean_bond_A": 2.07, "shortest_bond_A": 1.957, "coordination": 5.8, "largest_shift_A": 0.24, "mean_PBEsol_born_charge_along_a_b_c_e": [1.97, 1.96, 1.99]}, "O": {"largest_shift_A": 0.3, "mean_PBEsol_born_charge_along_a_b_c_e": [-1.95, -1.94, -1.95]}}, "framework's_bonds": {"ideal": 96, "lost": 12, "new": 0}, "valence_edge": {"over_the_mean_potential_at_the_oxygen_cores_eV": 121.54, "elements'_shares": {"O": 0.97}}, "conduction_edge": {"over_the_mean_potential_at_the_oxygen_cores_eV": 127.14, "elements'_shares": {"O": 0.5, "Mg": 0.33, "Be": 0.17}}}, "changes": {"from": "rock-salt MgO with 4 Be for Mg in 16 formula units, with its cations in a quasi-random order, as a (001) film at 0% biaxial strain", "1000 over the static permittivity normal to the film": {"r²SCAN+rVV10": -7.9, "PBEsol": -7.8, "LDA": -7.2, "methods_agree_on_the_sign": "yes"}, "1000 over the mean static permittivity": {"r²SCAN+rVV10": -0.1, "PBEsol": -0.5, "LDA": -1.0, "methods_agree_on_the_sign": "too close to tell"}, "the permittivity between fields of ±1 MV/cm normal to the film": {"r²SCAN+rVV10": 0.89, "PBEsol": 0.9, "LDA": 0.82, "methods_agree_on_the_sign": "yes"}, "the gap, in eV": {"r²SCAN+rVV10": 0.08, "PBEsol": 0.07, "LDA": 0.08, "HSE06": 0.08, "dielectric-dependent hybrid": 0.1, "methods_agree_on_the_sign": "yes"}}, "r²SCAN+rVV10_structure": {"cell_A": [[4.114, 4.101, 4.106], [4.208, 4.205, -4.309], [-4.008, 4.1, -4.212]], "fractional_positions": {"Be": "0.2272 0.9219 0.7452; 0.9986 0.9176 0.9793; 0.9868 0.6468 0.7493; 0.7599 0.3932 0.7649", "Mg": "0.0098 0.2611 0.2428; 0.2524 0.2343 0.0049; 0.0009 0.4959 0.4962; 0.4912 0.2491 0.7555; 0.2598 0.5046 0.2467; 0.2533 0.7634 0.4925; 0.5076 0.0060 0.5127; 0.7637 0.0121 0.2531; 0.7660 0.2446 0.5063; 0.5055 0.7670 0.2573; 0.4993 0.5081 0.9988; 0.7338 0.7628 0.9926", "O": "0.0124 0.0173 0.5019; 0.9741 0.2783 0.7491; 0.0017 0.5212 0.9865; 0.5152 0.0088 0.0177; 0.2684 0.0055 0.2671; 0.5180 0.5034 0.5220; 0.0093 0.7732 0.2241; 0.2256 0.5187 0.7472; 0.2491 0.2774 0.4874; 0.5077 0.2622 0.2528; 0.7557 0.0117 0.7646; 0.4582 0.7884 0.7543; 0.2343 0.7856 0.9873; 0.7469 0.5131 0.2474; 0.7375 0.2844 0.9839; 0.7703 0.7626 0.5084"}}, "run_times": ["a search with the learned potential PET-MAD, 11 runs (32 atoms): 123 to 341 s each on 16 vCPUs (AMD EPYC).", "a search with the learned potential PET-MAD, 9 runs (32 atoms): 151 to 281 s each on 32 vCPUs (AMD EPYC, Intel Xeon).", "PBEsol relaxation in VASP, 17 runs (32 atoms): 66 to 136 s each on 32 vCPUs (AMD EPYC, Intel Xeon).", "PBEsol forces on displaced atoms in VASP, 28 runs (32 atoms): 295 to 779 s each on 32 vCPUs (AMD EPYC, Intel Xeon).", "r²SCAN+rVV10 relaxation in VASP, 2 runs (32 atoms): 549 to 673 s each on 32 vCPUs (AMD EPYC).", "PBEsol permittivity and Born charges by perturbation theory in VASP, 4 runs (32 atoms): 227 to 328 s each on 32 vCPUs (AMD EPYC, Intel Xeon).", "r²SCAN+rVV10 forces on displaced atoms in VASP, 16 runs (32 atoms): 244 to 558 s each on 32 vCPUs (AMD EPYC).", "r²SCAN+rVV10 relaxation under constant forces in VASP, 4 runs (32 atoms): 285 to 400 s each on 32 vCPUs (AMD EPYC, Intel Xeon).", "PBEsol relaxation under constant forces in VASP, 4 runs (32 atoms): 64 to 648 s each on 32 vCPUs (AMD EPYC, Intel Xeon).", "LDA relaxation in VASP, 2 runs (32 atoms): 110 to 185 s each on 32 vCPUs (AMD EPYC).", "LDA forces on displaced atoms in VASP, 6 runs (32 atoms): 60 to 564 s each on 32 vCPUs (AMD EPYC).", "LDA permittivity and Born charges by perturbation theory in VASP, 2 runs (32 atoms): 254 to 274 s each on 32 vCPUs (AMD EPYC).", "LDA relaxation under constant forces in VASP, 4 runs (32 atoms): 88 to 96 s each on 32 vCPUs (AMD EPYC).", "r²SCAN+rVV10 levels on a fine mesh in VASP (32 atoms): 151 s on 32 vCPUs (AMD EPYC).", "PBEsol levels on a fine mesh in VASP, 3 runs (32 atoms): 113 to 128 s each on 32 vCPUs (AMD EPYC).", "LDA levels on a fine mesh in VASP (32 atoms): 118 s on 32 vCPUs (AMD EPYC).", "HSE06 single point in VASP, 2 runs (32 atoms): 272 to 606 s each on 32 vCPUs (AMD EPYC, Intel Xeon).", "dielectric-dependent hybrid single point in VASP (32 atoms): 449 s on 32 vCPUs (Intel Xeon)."]}